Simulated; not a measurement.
{"formula": "MnNi3", "space_group": "Pm-3m", "property": "electric field gradients and quadrupole couplings", "method": {"name": "r²SCAN", "program": "our DFT code", "known_error": "In our tests on 74 crystals, none a known magnet or with a U, 83 quadrupole couplings lay typically 10% from the measured ones, but small ones can be far off, and in four salts with nearly degenerate d orbitals Fe's Mössbauer splittings were mostly 1.6 to 3 times too large."}, "notes": ["The gradients are for atoms at rest. Vzz is the tensor's principal value of largest size. A coupling is the size of eQVzz/h, for the isotope's tabulated quadrupole moment Q (Stone, IAEA, INDC(NDS)-0833, 2021).", "The gradient at Ni is less sure than the known error says. In our repeats of gradients over 0.3 × 10²¹ V/m² that passed our other checks, our DFT code's and VASP's sizes differed by over a quarter at 17 of 48 sites of Ni and 12 of 44 of Ir, against 4% of all others.", "The gradients are those of the magnetic state, whose order, uneven filling of the orbitals or slight distortion can give a site a gradient or an asymmetry that the structure's symmetry forbids. Where it makes a site's atoms differ, the largest is given. An NQR line leaves out the hyperfine field of that order, which would split it.", "The remaining notes are on the crystal's structure and ground state.", "r²SCAN can give a metal moments that are too large, or that the real one lacks, and can choose the wrong order."], "values": {"sites": {"Mn": {"Vzz_1e21_V_per_m2": 0.0}, "Ni": {"Vzz_1e21_V_per_m2": 1.02, "asymmetry": 0.0, "Vzz_axis": "along ⟨100⟩", "isotope": "61Ni", "quadrupole_coupling_size_MHz": 4.01, "highest_NQR_line_MHz": 2.01}}}, "structure": {"cell": {"a": 3.549}, "sites": [["Mn", "1a", 0, 0, 0], ["Ni", "3c", 0, 0.5, 0.5]], "relaxed_in": "r²SCAN", "starting_structure": "a measured one from the Crystallography Open Database"}, "ground_state": {"method": "r²SCAN", "program": "our DFT code", "energy_above_hull_meV_per_atom": 0, "magnetic_order": "ferromagnetic"}, "notes_on_the_results": {"notes": ["By Löwdin's projections, Ni's d orbitals hold 8.82 electrons, and dxy + dx²−y² − (dxz + dyz)/2 − dz² is +0.05, with z along the axis of Vzz. These counts move charge from anions to cations, so they compare only between sites with like neighbours, and to about 0.03 electron. A positive imbalance makes Vzz more positive, but uneven p orbitals, which aren't counted, often outweigh it."]}, "run_times": {"this_property": ["Our DFT code, r²SCAN single point with electric field gradients (4 atoms, 21,296 k-points, spin-polarised): 33 s on 16 vCPUs (AMD EPYC).", "Our DFT code, r²SCAN single point with electric field gradients (4 atoms, 8,192 k-points, spin-polarised): 73 s on 4 vCPUs (Intel Xeon).", "Our DFT code, r²SCAN single point (4 atoms, 4,394 k-points, spin-polarised): 35 s on 4 vCPUs (AMD EPYC).", "Together these used 16 vCPU-minutes."]}}